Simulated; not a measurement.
{"formula": "NaLa2NpO6", "space_group": "P2_1/c", "property": "orbital make-up of the electronic states", "method": {"name": "r²SCAN+U (U = 1 eV on Np), with Löwdin's projections of the states", "program": "dft", "known_error": "We haven't tested it with a U on an f shell, and without a U another choice of orbitals often changes a share by 10 to 60% of itself, and typically moves a centre by 0.1 eV, or by 0.3 for an early metal's d and 0.7 for a metal's p."}, "notes": ["The DFT code projects the states on free atoms' orbitals, made orthogonal by Löwdin's method, and our own script averages over energy, so counts and shares are approximate.", "A shell's centre is the mean energy of the middle 80% of its filled states, over all its element's atoms, and its marks are the means around their 10% and 90% points. Its count includes its share of the bonds, so a formally empty shell has one too.", "What a shell has below the lowest energy that is counted, as in the 2s bands of N, O and F, is left out, so its count can be short.", "Energies are from the valence-band top, and states are counted down to −12 eV. A shell may have gaps between its marks, so its centre is a mean and needn't be a level. Weight in a distant band can pull a mark far out, and the centre too.", "The U lowers the filled states of the shell that it acts on and raises the empty ones, so these figures depend on its size.", "In reality the 5f states of Np are much changed by spin–orbit coupling and by correlation, which are left out, so their figures are only a rough guide.", "The shares of the highest filled and the lowest empty state are means over any states that are degenerate with them. Those within 0.3 eV can differ, since a flatter band nearby can outweigh that state.", "The rest of the states lies in shells that aren't named, such as most elements' outer s, or in no orbital, as between the atoms. Most metals' empty p shells aren't projected on, so their neighbours' counts and shares take in part of that weight.", "The d shells of La and Np are wide enough to take in part of the neighbours' states, so their weight in the filled states can be too high.", "The f shell of La is empty in the free atom, so its count is mixed in from other states, and its weight in the filled states depends much on the projection.", "The remaining notes are on the crystal's structure and ground state.", "The ground state's moments on neptunium are the spins alone, without the orbital moments that spin–orbit coupling brings. The real moments on neptunium, and their order, may be quite different, or they may vanish.", "With spin–orbit coupling a gap in r²SCAN+U is usually too narrow, so it needn't be nearer the real one than the gap without.", "r²SCAN+U can choose the wrong magnetic order, or give one to a crystal that really has none."], "caution": "The crystal's structure or ground state is in some doubt; see the notes after the results.", "values": {"filled_shells": {"La 5d": {"electrons_per_atom": 1.1, "centre_eV": -3.33, "lower_mark_eV": -4.3, "upper_mark_eV": -2.1}, "La 4f": {"electrons_per_atom": 0.2, "centre_eV": -2.57, "lower_mark_eV": -3.8, "upper_mark_eV": -1.6}, "Np 6d": {"electrons_per_atom": 1.5, "centre_eV": -3.93, "lower_mark_eV": -4.5, "upper_mark_eV": -3.0}, "Np 5f": {"electrons_per_atom": 3.6, "centre_eV": -1.64, "lower_mark_eV": -3.3, "upper_mark_eV": -0.1}, "O 2p": {"electrons_per_atom": 4.7, "centre_eV": -2.94, "lower_mark_eV": -4.2, "upper_mark_eV": -1.7}}, "shares_within_0.3_eV_of_the_valence_band_top_percent": {"Np 5f": 77, "O 2p": 19, "La 5d": 2, "La 4f": 1, "the rest": 1}, "shares_within_0.3_eV_of_the_conduction_band_bottom_percent": {"Np 5f": 84, "O 2p": 11, "La 5d": 2, "La 4f": 2, "the rest": 2}, "shares_of_the_highest_filled_state_percent": {"Np 5f": 73, "O 2p": 23, "La 5d": 2, "La 4f": 1, "the rest": 1}, "shares_of_the_lowest_empty_state_percent": {"Np 5f": 88, "O 2p": 7, "La 5d": 2, "La 4f": 1, "the rest": 2}, "other_spins_edge_below_the_valence_band_top_eV": 1.47, "other_spins_edge_above_the_conduction_band_bottom_eV": 0.52, "top_and_bottom_have_opposite_spins": false}, "structure": {"cell": {"a": 5.841, "b": 6.01, "c": 10.489, "beta": 121.42}, "sites": [["Na", "2a", 0, 0, 0], ["La", "4e", 0.2102, 0.0522, 0.741], ["Np", "2d", 0.5, 0, 0.5], ["O", "4e", 0.1659, 0.1915, 0.4423], ["O", "4e", 0.2007, 0.7251, 0.3976], ["O", "4e", 0.4329, 0.0851, 0.2841]], "relaxed_in": "r²SCAN+U (U = 1 eV on Np)", "starting_structure": "a calculated one from the Alexandria database"}, "ground_state": {"method": "r²SCAN+U", "program": "dft", "energy_above_hull_meV_per_atom": 63, "magnetic_order": "ferromagnetic", "kind_of_order_is_decided_in_this_method": false}, "notes_on_the_results": {"notes": ["The remaining notes are on the crystal's structure and ground state.", "The magnetic order is undecided, since the lowest states are too close to rank with confidence.", "The gap depends on the order: in r²SCAN+U and on the same k-points, another state, with opposed spins and no net moment, has a gap that is 0.05 eV wider.", "The electrons with a U may settle in several states, and this is the lowest that a search found in this cell."]}, "run_times": {"this_property": ["r²SCAN+U single point with density of states (20 atoms, 60 k-points, 630-point k-mesh for the density of states, spin-polarised): 7.0 min on 16 vCPUs (Intel Xeon)."]}}